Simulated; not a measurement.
{"formula": "Er", "space_group": "P6_3/mmc", "property": "phonon-limited electrical resistivity", "method": {"name": "An attempt at harmonic phonons and their coupling to the electrons by linear response in r²SCAN, without spin–orbit coupling, and then at the Boltzmann equation, whose result our own script scales to the converged plasma energy", "program": "our DFT code", "known_error": "In our tests it gave 0.8 to 1.4 times the measured resistivities of 15 elements, and over twice that of Cd, but no crystal in those tests has 4f moments."}, "notes": ["The 4f moments of Er, which would scatter the carriers too, are left out.", "The remaining notes are on the crystal's structure and ground state.", "Er is calculated as trivalent, with its 4f electrons held in the core, so their moment and levels are left out. Its PAW file is pslibrary's, regenerated with an added f projector that was set by agreement with VASP.", "r²SCAN can give a metal moments that are too large, or that the real one lacks, and can choose the wrong order."], "caution": "Some of these results are doubtful; see the notes after them.", "structure": {"cell": {"a": 3.553, "c": 5.693}, "sites": [["Er", "2c", "1/3", "2/3", 0.25]], "relaxed_in": "r²SCAN", "starting_structure": "a measured one from the Crystallography Open Database"}, "values": {"resistivity_300K_microohm_cm": null}, "measured": ["The measured resistivity is 86 μΩ cm, at room temperature, on a polycrystal (quoted by Wikipedia).", "A measured resistivity includes scattering by defects, and in a magnet by spins."], "ground_state": {"method": "r²SCAN", "program": "our DFT code", "energy_above_hull_meV_per_atom": 0, "magnetic_order_without_4f_moments": "ferromagnetic"}, "notes_on_the_results": {"notes": ["No value is given. The ground state has moments, which a run in PBEsol didn't keep, and this calculation is of the crystal without them.", "The run's numbers follow all the same. They may be far off.", "Our DFT code relaxed the crystal again in r²SCAN, where its volume is 0.9% smaller and its cell's proportions change by 4%. Linear response gave its harmonic phonons and their coupling to the electrons, on a mesh that stands for a supercell 14 Å wide. The electrons' smearing of 0.4 eV, with which the phonons were calculated, can hide a weak charge-density wave. For the sums over the Fermi surface, the phonons and their coupling were interpolated onto a much denser mesh.", "By the Boltzmann equation, phonons give a perfect crystal 51.6 μΩ cm at 300 K, as the inverse of its mean conductivity. It is 74.6 in the plane of a and b, and 31.9 along c.", "Carriers, in r²SCAN: a plasma energy of 4.27 eV, 1.57 states per eV per atom at the Fermi level, and a root mean square speed of 0.37 × 10⁶ m/s. The plasma energy is a root mean square over directions. It is 3.56 in the plane of a and b, and 5.42 along c.", "Scattering: λ = 0.73, and λ_tr = 0.82 with each collision counted by how much it turns the current. Half of λ_tr comes from phonons under 8.0 meV. The lifetime, by Drude's formula, is 5.21 fs.", "In μΩ cm, the resistivity is 1207 λ_tr over the square of the plasma energy in eV, times 0.99 for how fully 300 K excites the phonons, and times 0.96 for the rest: the current favours the states that scatter least, and the bands change within kT of the Fermi level. With only the temperature and the phonons' excitation changed, as in Ziman's formula, it rises by 0.340% per K at 300 K, and falls to 11.5 μΩ cm at 77 K, where that formula errs high. Half of the resistivity at 77 K comes from phonons under 7.7 meV.", "The mean free path, weighted by the current, is 2.20 nm. That is so short that a real crystal's resistivity would begin to saturate, below this value. A square wire 8 nm wide along c, the best of three directions at right angles, would have 37.1 μΩ cm, if its walls scatter every electron diffusely. Wires in other directions may differ: in our two tests on cubic metals, they gave up to 7% more in NiAl, and about twice as much in ReO₃.", "By Drude's formula, the resistivity is scaled from the plasma energy on the Fermi surface's mesh to the converged one. The mean free path isn't scaled, and its change with the mesh isn't given. With an eighth of the points on the mesh for the Fermi surface, the resistivity comes out within 1%, and the wire's differs by under 1%. The full mesh's density of states is within 3% of the converged one. The phonons' own mesh wasn't refined. At q = (0, 0, 0.5) and q = (0.5, 0, 0.5) in the reciprocal axes of the cell that is given, where a distortion would double the primitive cell, the phonons are merely interpolated, so an instability there could be missed."]}, "run_times": {"this_property": ["Our DFT code, r²SCAN single point (2 atoms, 196 k-points): 3 s on 4 vCPUs (Intel Xeon).", "Our DFT code, r²SCAN relaxation, 2 runs (2 atoms): 7 s (1,764 k-points, 5 steps) and 11 s (4,332 k-points, 2 steps) on 4 vCPUs.", "Our DFT code, r²SCAN DFPT electron–phonon coupling with its ground state, Boltzmann resistivity and Eliashberg equations (2 atoms, 1,296 k-points, 48-point q-mesh, 24,576-point fine k- and q-mesh): 8.6 min on 16 vCPUs (Intel Xeon).", "Together these used 2.3 vCPU-hours."]}}